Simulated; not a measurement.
{"formula": "SiC", "space_group": "P6_3mc", "property": "point defect", "of": {"defect": "N on C's site", "site": ["C", "2b", "1/3", "2/3", 0.844]}, "method": {"name": "r²SCAN supercell at one k-point, searched from several starting structures in PBEsol, corrected for its size, and set against HSE06's band edges, with the energies of the states that are stable or nearly so from a larger supercell of 304 atoms", "program": "VASP 6.6.1, with our DFT code for the band edges and the permittivity, and pydefect 0.10.1 for the correction", "known_error": "Twenty donors' levels were 0.15 eV from measured ones on average, but the seven deeper than 0.1 eV were 0.4 off and the worst 1.4; formation energies were 0.5 eV off for Schottky and Frenkel pairs, nearly all in halides, and a like calculation of neutral oxygen vacancies was 0.8 eV off; those tests had no larger supercell."}, "notes": ["Only the nearest neighbours are listed, so longer bonds may be left out. An element's sites are numbered in the order in which the structure lists them. HSE06 often makes so wide a gap too narrow, by a few tenths of an eV or, in the widest, by over 2 eV, so levels may lie further from one edge or both than is given, and one just inside the true gap may be missed. The edges' error also passes into the formation energies of charged states, and of those with a shallow or localised carrier.", "The remaining notes are on the crystal's structure and ground state.", "The gap in r²SCAN is typically 20 to 30% too narrow, by our tests."], "caution": "Some of these results are doubtful; see the notes after them.", "structure": {"cell": {"a": 3.079, "c": 20.137}, "sites": [["Si", "2a", 0, 0, 0], ["Si", "2b", "1/3", "2/3", 0.1249], ["Si", "2b", "1/3", "2/3", 0.3751], ["Si", "2b", "1/3", "2/3", 0.75], ["C", "2a", 0, 0, 0.0938], ["C", "2b", "1/3", "2/3", 0.2186], ["C", "2b", "1/3", "2/3", 0.4688], ["C", "2b", "1/3", "2/3", 0.844]], "relaxed_in": "r²SCAN", "starting_structure": "a measured one from the Crystallography Open Database"}, "values": {"host_band_gap_eV": 2.66, "stable_charges": [1, 0], "further_charges_may_be_stable": true, "transition_levels": [{"charges": "+1/0", "above_valence_band_eV": 2.6, "below_conduction_band_eV": 0.05, "kind": "shallow donor"}], "formation_energy_with_fermi_level_at_valence_band_top_eV": {"+1": -1.3, "0": 1.3}, "formation_energy_with_fermi_level_in_mid_gap_eV": 0.02, "growth_for_these_energies": {"favours_the_defect": "most", "chemical_potentials_from_elements_at_0_K_eV": {"N": -2.25, "C": -0.6}, "in_equilibrium_with": ["elemental Si", "solid Si₃N₄ from the Materials Project"]}}, "measured": ["Measured on SiC (4H, P63mc): defect level below the conduction band 53 meV (for N, donor, hexagonal site, n-type 1.5e17 cm-3, thermal admittance spectroscopy).", "Measured on SiC (6H, P63mc): defect level below the conduction band 85 meV, or 0.085 eV (for N, donor, level D1).", "Measured on SiC (4H, P63mc): defect level below the conduction band 0.066 eV (for N, donor).", "Measured on SiC (phase not stated): defect level below the conduction band 0.085 eV (for N, donor).", "Measured on SiC (6H, P63mc): defect level below the conduction band 81 meV (for N, donor, ground state, h site).", "Measured on SiC (6H, P63mc): defect level below the conduction band 140 meV (for N, donor, cubic site)."], "ground_state": {"method": "r²SCAN", "program": "our DFT code", "energy_above_hull_meV_per_atom": 0, "magnetic_order": "none"}, "notes_on_the_results": {"notes": ["Charges from +1 to −1 were calculated, in a supercell of 144 atoms whose images lie 9.2 Å apart. There, at one mean-value k-point, away from Γ, VASP relaxed 27 defect structures with PBEsol, and then, with r²SCAN, the best at each charge that the defect held. A relaxation stops, often at its first step in the second functional, once it is predicted to gain under 4 meV more in the first or 8 meV in the second, and that gain is counted. One that runs out of steps may have up to 50 meV left. The size correction (after Kumagai and Oba) uses a static permittivity of 9.8 to 10.1 by axis. Each of three sites of C had its own search through the charges. The numbers here are for the site C4, on which the defect costs least in r²SCAN, to within 0.05 eV, at a charge of +1. Of the four sites that C has, only three were calculated.", "Aligned by the mean electrostatic potential, HSE06's valence-band top lies 0.49 eV below r²SCAN's, and its conduction-band bottom 0.02 eV above r²SCAN's, whose gap is 2.14 eV with the supercell's settings. Unless it is said below, a deep level stays put while those edges move, so its depth changes by that edge's shift.", "With r²SCAN, VASP also relaxed the states that are stable or nearly so in a larger supercell, of 304 atoms whose images lie 13.4 Å apart, and corrected them likewise. That changed their energies by −0.01 eV at +1. The results include those changes, while the structures and any other state's energy are the first cell's. Counting from the valence-band top, the first cell alone gave (+1/0) shallow, about 0.053 eV from the conduction-band bottom by a hydrogen-like model.", "The level (+1/0) is shallow: no deeper state of its electron was found by a search that began in PBEsol, and a hydrogen-like model with a calculated band mass of 0.38 free-electron masses binds it by roughly 0.053 eV.", "At a charge of +1, it has 4 Si at 1.91 Å, where C had 4 Si at 1.89 Å.", "At a charge of −1 the extra electrons spread widely from each of the search's usual starting structures that settled in PBEsol, whose conduction band lies too low. So four distorted starting structures were relaxed again at a k-point where that band lies 0.39 eV higher. The lowest structure that kept those electrons localised gave no such state back at the usual k-point, with its atoms held. A DX centre isn't ruled out.", "The levels on the other sites are only for information, and are from r²SCAN's energies in the first supercell, counted from HSE06's valence-band top. On C3 it costs 0.01 eV more in mid-gap, and has (+1/0) shallow, about 0.053 eV from the conduction-band bottom by a hydrogen-like model. On C2 it costs 0.09 eV more in mid-gap, and has (+1/0) shallow, about 0.053 eV from the conduction-band bottom by a hydrogen-like model.", "N₂ is taken as no richer than at 1000 K and 1 bar, and all else is at 0 K. With the Fermi level less than 1.30 eV above the valence-band top its energy is below zero, so it would form until it had pushed the Fermi level back.", "The remaining notes are on the crystal's structure and ground state.", "One structure of this formula that might lie lower, SiC (a second form in space group R3m, with 98 atoms in its primitive cell), went uncalculated, so the energy above the hull may be too low."]}, "run_times": {"this_property": ["Our DFT code, r²SCAN single point (16 atoms, 128 k-points): 8 s on 4 vCPUs (AMD EPYC).", "Our DFT code, HSE06 single point (16 atoms, 128 k-points): 29 s on 16 vCPUs (AMD EPYC).", "Our DFT code, r²SCAN single point with band energies (16 atoms, 200 k-points, bands at 4 k-points): 8 s on 4 vCPUs (AMD EPYC).", "Our DFT code, r²SCAN DFPT Γ-point phonons, permittivity and Born charges with their ground state (16 atoms, 128 k-points, further k-points of its own for the field's response): 30 s on 16 vCPUs (AMD EPYC).", "pydefect, finite-size charge corrections, 29 runs: 2 to 4 s each on 4 vCPUs (AMD EPYC), summing to 94 s.", "Its runs, timed or not, include those on the perfect crystal, and any on an element, but not those behind its hull of competing phases."]}}